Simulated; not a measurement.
{"formula": "EuMo6Se8", "space_group": "R-3", "property": "magnetic moments under pressure", "method": {"name": "r²SCAN, from cells of slightly less and more volume with the shape and atoms relaxed, at 0 K", "program": "dft", "known_error": "In our tests of r²SCAN on three strongly magnetic metals, the net moment's fall with pressure was within 12% of the measured one in two of them, but three times too small in YFe₂, and in 29 crystals whose d ln m/d ln V was 1 or more, another meta-GGA found no magnetic order in half, and typically differed by a factor of two in the rest."}, "notes": ["The remaining notes are on the crystal's structure and ground state.", "r²SCAN can make the volume of a compound of divalent Eu 5% too small.", "r²SCAN can choose the wrong magnetic order in a metal."], "caution": "Some of these results are doubtful; see the notes after them.", "values": {"log_moment_slope_with_log_volume": null, "hydrostatic_bulk_modulus_GPa": null}, "structure": {"cell": {"a": 9.598, "c": 12.063}, "sites": [["Eu", "3a", 0, 0, 0], ["Mo", "18f", 0.0146, 0.1666, 0.4083], ["Se", "6c", 0, 0, 0.243], ["Se", "18f", 0.0021, 0.3718, 0.2506]], "relaxed_in": "r²SCAN", "starting_structure": "a calculated one from the Materials Project"}, "ground_state": {"method": "r²SCAN", "program": "dft", "energy_above_hull_meV_per_atom": 0, "magnetic_order": "antiferromagnetic", "kind_of_order_is_decided_in_this_method": false}, "notes_on_the_results": {"notes": ["Under pressure the cell's shape doesn't follow smoothly, so the numbers that follow may be far off, and don't count as results. With 2% less and more volume (steps of 0.02 in ln V), and the shape and atoms relaxed, in the same magnetic order, the pressure changes by +1.23 and −1.11 GPa, which is a bulk modulus of 58.5 GPa. Each 1% of volume changes a by 0.42% and c by 0.16%. The integral of the spin density's size, which is 0.47 μB per atom, changes by −0.09% when squeezed and by +0.12% when stretched, so d ln m/d ln V is 0.05.", "The remaining notes are on the crystal's structure and ground state.", "The magnetic order is undecided, since the lowest states are too close to rank with confidence.", "A distortion to a lower symmetry strains the crystal by up to 0.7% and shifts atoms by up to 0.03 Å, which is averaged out in the structure that is given.", "The ground state's Fermi level lies about 0.3 eV below a gap of about 1.1 eV, with 4 holes between them for every 30 atoms. r²SCAN puts europium's filled 4f states too high, which often closes a gap. In that functional the crystal's electrons nearly fill whole bands, so the real one may well be a semiconductor."]}, "run_times": {"this_property": ["r²SCAN relaxation in a fixed cell, 11 runs (30 atoms, 144 k-points, spin-polarised): from 3.3 min (4 steps) to 6.1 min (6 steps) on 16 vCPUs (AMD EPYC), summing to 48 min."]}}